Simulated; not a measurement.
{"formula": "CrP4O12", "space_group": "C2/c", "property": "magnetic ground state among collinear orders", "method": {"name": "r²SCAN+U (U = 1 eV on Cr)", "program": "dft", "known_error": "On oxides and halides with a U in our tests, it told rightly whether a magnet has a net moment or is an antiferromagnet in 158 of 184, missed measured ordered moments by 0.3 μB on average, and gave an order to 10 of 11 that really have none. Its competing phases and elements may have used any of our builds. Put on one zero, their energies agreed within 0.13 meV per atom in nine of ten, but about one magnetic run in fifty ended in another state."}, "notes": ["The moments are spins alone, and a site's is that within a sphere whose radius is about 0.4 of its atom's shortest bond.", "A label such as O1 counts that element's sites, in the structure's order.", "The polarisation is averaged over about 0.1 eV."], "caution": "Some of these results are doubtful; see the notes after them.", "values": {"magnetic_order": "ferromagnetic", "kind_of_order_is_decided_in_this_method": false, "net_moment_μB_per_formula_unit": 2.0, "magnetisation_T": 0.11, "site_moments_μB": {"Cr": 2.05, "O1": -0.12, "O3": -0.07}, "spin_polarisation_at_fermi_level_percent": 100, "whole_band_gap_of_the_insulating_spin_eV": 3.61, "list_of_orders": [{"order": "parallel spins", "energy_meV_per_magnetic_atom": 0}, {"order": "spins opposed in half of the Cr–Cr pairs at 5.71 Å, half at 6.32 Å and none at 7.17 Å", "energy_meV_per_magnetic_atom": 8.2}, {"order": "spins opposed in none of the Cr–Cr pairs at 5.71 Å, all at 6.32 Å and all at 7.17 Å", "energy_meV_per_magnetic_atom": 10.1}, {"order": "spins opposed in half of the Cr–Cr pairs at 5.71 Å, half at 6.32 Å and all at 7.17 Å", "energy_meV_per_magnetic_atom": 13.4}, {"order": "spins opposed in all of the Cr–Cr pairs at 5.71 Å, all at 6.32 Å and none at 7.17 Å", "energy_meV_per_magnetic_atom": 15.0}]}, "structure": {"cell": {"a": 11.82, "b": 8.126, "c": 9.694, "beta": 116.82}, "sites": [["Cr", "4c", 0.25, 0.25, 0], ["P", "8f", 0.0011, 0.2394, 0.4702], ["P", "8f", 0.1848, 0.0129, 0.6943], ["O", "8f", 0.0118, 0.3898, 0.3947], ["O", "8f", 0.0591, 0.0902, 0.1524], ["O", "8f", 0.0732, 0.2419, 0.9353], ["O", "8f", 0.1381, 0.1651, 0.5787], ["O", "8f", 0.225, 0.4117, 0.8395], ["O", "8f", 0.233, 0.0725, 0.8563]], "relaxed_in": "r²SCAN+U (U = 1 eV on Cr)", "starting_structure": "a calculated one from the Materials Project"}, "ground_state": {"method": "r²SCAN+U", "program": "dft", "energy_above_hull_meV_per_atom": 82}, "notes_on_the_results": {"notes": ["A second start reached a lower form with another magnetic state, so the kind of order isn't decided.", "By their coarse meshes of k-points, the list's energies can be several meV off.", "Started from a learned potential's guess instead, DFT relaxes the crystal into another form, with space group C2/c and 12.17 Å³ per atom, which is 7 meV per atom lower, and which the energy above the hull doesn't count. That form is antiferromagnetic, with moments of up to 2.39 μB within atomic spheres.", "This is the lowest state found from 13 collinear starts. The list's distances and energies, per Cr, are from rougher runs with fewer k-points, on the structure relaxed from parallel spins. An order that turns over less often, as with two layers up and two down, or unevenly, as with one spin in four, lies closer to parallel spins, at +8.2 meV per Cr in the rougher runs, but isn't counted as the best other state. The list leaves out further states, from +16.1 up.", "The electrons with a U may settle in several states, and this is the lowest that a search found in this cell.", "It is a half-metal, with its gap in the minority spin.", "The crystal comes out as a metal with its U, which suits insulators: a U favours moments, and an order of charges or orbitals that would open a gap can be missed."]}}